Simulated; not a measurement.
{"formula": "PaHSeI", "space_group": "R3m", "property": "orbital make-up of the electronic states", "method": {"name": "r²SCAN+rVV10, with Löwdin's projections of the states", "program": "our DFT code", "known_error": "In our tests on 61 crystals, our DFT code and VASP agreed within 0.05 eV on a centre and 1 point on a share nine times in ten, but another choice of orbitals often changes a share by 10 to 60% of itself, and typically moves a centre by 0.1 eV, or by 0.3 for an early metal's d and 0.7 for a metal's p."}, "notes": ["Our DFT code projects the states on free atoms' orbitals, made orthogonal by Löwdin's method, and our own script averages over energy, so counts and shares are approximate.", "A shell's centre is the mean energy of the middle 80% of its filled states, over all its element's atoms, and its marks are the means around their 10% and 90% points. Its count includes its share of the bonds, so a formally empty shell has one too.", "Energies are from the Fermi level, and states are counted down to −12 eV, or −17 for Pa 6d, Se 4p and I 5p. A shell may have gaps between its marks, so its centre is a mean and needn't be a level. Weight in a distant band can pull a mark far out, and the centre too.", "In reality the 5f states of Pa are much changed by spin–orbit coupling and by correlation, which are left out, so their figures are only a rough guide.", "Densities of states are of both spins, and are converged to about 5%, except beside narrow peaks and in dips. Those at the Fermi level are averaged over about 0.1 eV, so beside a steep edge they take in its tail.", "The rest of the states lies in shells that aren't named, such as most elements' outer s, or in no orbital, as between the atoms. Most metals' empty p shells aren't projected on, so their neighbours' counts and shares take in part of that weight.", "The d shell of Pa is wide enough to take in part of the neighbours' states, so its weight in the filled states and at the Fermi level can be too high.", "These states are calculated without spin–orbit coupling, which would split I 5p and Se 4p.", "The remaining notes are on the crystal's structure and ground state.", "Few compounds of Pa have been made, so a missing competing phase is likelier than usual.", "A partly filled 5f shell has several states in r²SCAN, and a calculation can end in one that is up to 0.1 eV per atom above the lowest, with another gap and another ranking of the magnetic orders.", "r²SCAN puts the filled 5f levels of protactinium too high and the empty ones too low, which can close a gap, and then makes its magnetic order unreliable.", "r²SCAN+rVV10 can give a metal moments that are too large, or that the real one lacks, and can choose the wrong order."], "caution": "The crystal's structure or ground state is in some doubt; see the notes after the results.", "structure": {"cell": {"a": 3.983, "c": 21.541}, "sites": [["Pa", "3a", 0, 0, 0], ["H", "3a", 0, 0, 0.341], ["Se", "3a", 0, 0, 0.588], ["I", "3a", 0, 0, 0.7703]], "relaxed_in": "r²SCAN+rVV10", "starting_structure": "a calculated one from the Alexandria database"}, "values": {"filled_shells": {"Pa 6d": {"electrons_per_atom": 2.6, "centre_eV": null, "lower_mark_eV": null, "upper_mark_eV": -2.9}, "Pa 5f": {"electrons_per_atom": 1.8, "centre_eV": -1.59, "lower_mark_eV": -3.9, "upper_mark_eV": -0.2}, "H 1s": {"electrons_per_atom": 1.0, "centre_eV": -4.95, "lower_mark_eV": -6.3, "upper_mark_eV": -2.9}, "Se 4p": {"electrons_per_atom": 4.3, "centre_eV": -3.19, "lower_mark_eV": -4.8, "upper_mark_eV": -2.5}, "I 5p": {"electrons_per_atom": 5.0, "centre_eV": -4.22, "lower_mark_eV": -5.7, "upper_mark_eV": -3.0}}, "states_at_the_fermi_level_per_eV_per_atom": null, "mean_states_per_eV_per_atom_in_ranges_from_the_fermi_level": {"−1.5 to 0 eV": 0.17, "−0.3 to 0 eV": 0.21, "0 to 0.3 eV": 0.82, "0 to 1.5 eV": 1.84}, "shares_at_the_fermi_level_percent": {"Pa 5f": 89, "Pa 6d": 5, "Se 4p": 3, "I 5p": 1, "the rest": 1}, "states_at_the_fermi_level_per_eV_per_atom_of_its_element": null}, "ground_state": {"method": "r²SCAN+rVV10", "program": "our DFT code", "energy_above_hull_meV_per_atom": 0, "magnetic_order": "ferromagnetic", "kind_of_order_is_decided_in_this_method": false}, "notes_on_the_results": {"notes": ["Part of Pa 6d lies far down, among the s bands, which pull its lower mark down to −11.8 eV, and can pull its centre too, which comes out at −4.92 eV, so neither is given as a value.", "No value is given for the states at the Fermi level, since the states vary too steeply with energy there for an average to describe them.", "Within 1.5 eV of the Fermi level the density of states, per eV and atom and averaged over about 0.1 eV, is highest (3.21) at +0.90 eV. It stays above half of that from +0.48 to +1.23 eV. Unaveraged, it is under 0.002, as in a gap or a very light band, from about −2.14 to −0.69 eV.", "The remaining notes are on the crystal's structure and ground state.", "The ground state's moments on protactinium are the spins alone, without the orbital moments that spin–orbit coupling brings. The real moments on protactinium, and their order, may be quite different, or they may vanish.", "The magnetic order is undecided, since the lowest states are too close to rank with confidence."]}, "run_times": {"this_property": ["Our DFT code, r²SCAN+rVV10 single point with density of states (4 atoms, 10×10×10 k-mesh, 19×19×19 k-mesh for the density of states, spin-polarised): 63 s on 16 vCPUs (Intel Xeon)."]}}